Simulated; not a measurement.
{"formula": "FeSn(PO4)2", "space_group": "P2_1/m", "property": "surface energy and band edges", "of": {"face": "(0 0 1)", "termination": "O, with P at 1.49 Å beneath it as cut"}, "method": {"name": "r²SCAN+U (U = 2.5 eV on Fe) on a slab, with HSE06 for the band edges that are marked so", "program": "dft", "known_error": "Magnets with a gap are untested, and on ten faces of other crystals ionisation energies were on average 0.8 eV too low in r²SCAN and 0.4 eV off in HSE06, and up to 1.7 and 1.1 too low. No slab in those tests had a U."}, "notes": ["The slab was started in the crystal's magnetic order, and no other was tried at the face.", "The moments are sizes, for each element's outermost atoms, however deep those lie. Each is within a sphere whose radius is about 0.4 of its atom's shortest bond, so a change in that bond at the face changes the value by that alone.", "The cut isn't flat, but goes round some atoms.", "The cut breaks 6.8 Fe–O (1.98 Å) bonds per nm², for the two new faces together.", "The slab is bare and stoichiometric. A learned potential (PET-OMat) chose its cut and starting positions, from which r²SCAN+U relaxed it, with its middle held. A reconstruction may have been missed.", "The values leave out spin–orbit coupling.", "The remaining notes are on the crystal's structure and ground state.", "In our tests on oxides, the gap in r²SCAN with a U missed measured ones by 0.5 eV on average, and was about as often too wide as too narrow.", "r²SCAN+U can choose the wrong magnetic order, or give one to a crystal that really has none."], "caution": "Some of these results are doubtful; see the notes after them.", "structure": {"cell": {"a": 4.945, "b": 5.937, "c": 9.886, "beta": 91.1}, "sites": [["Fe", "2e", 0.0696, 0.25, 0.2262], ["Sn", "2e", 0.4319, 0.25, 0.7233], ["P", "2e", 0.6102, 0.25, 0.4117], ["P", "2e", 0.865, 0.25, 0.9091], ["O", "2e", 0.1643, 0.25, 0.8717], ["O", "2e", 0.3093, 0.25, 0.3898], ["O", "2e", 0.6823, 0.25, 0.5637], ["O", "2e", 0.8418, 0.25, 0.0598], ["O", "4f", 0.2911, 0.5503, 0.1618], ["O", "4f", 0.2476, 0.5443, 0.6567]], "relaxed_in": "r²SCAN+U (U = 2.5 eV on Fe)", "starting_structure": "a calculated one from the Materials Project", "slab": {"atoms": 144, "thickness_A": 29.7, "surface_cell": {"a": 7.73, "b": 7.73, "gamma": 100.4}}}, "values": {"surface_energy_J_per_m2": 0.86, "ionisation_energy_eV": 8.43, "electron_affinity_eV": 6.74, "ionisation_energy_hse06_eV": 8.76, "electron_affinity_hse06_eV": 6.52, "gap_at_face_eV": 1.69, "tensile_surface_stress_averaged_over_directions_N_per_m": 1.0, "outer_atoms_move_out_from_slab_middle_A": {"O": 0.01}, "moment_within_spheres_of_topmost_atoms_μB": {"Fe": 3.39}, "their_moment_within_spheres_in_the_crystal_μB": {"Fe": 3.4}}, "ground_state": {"method": "r²SCAN+U", "program": "dft", "energy_above_hull_meV_per_atom": 29, "magnetic_order": "antiferromagnetic"}, "notes_on_the_results": {"notes": ["Those differ slightly, which adds to the error of any difference between the runs, and can by itself fail a check.", "In HSE06 the crystal and the slab may have their open shells in different states, so its band edges are less sure.", "In the slab's middle, the orbitals that have a U started from the crystal's own filling. Near its faces they went on from a thinner slab's, which had started from that too. The free atoms were slightly shaken. Some or all of the outer Fe ions ended in another filling than the crystal's. The outer ions' other fillings weren't searched, and one may lie lower."]}, "run_times": {"this_property": ["The learned potential PET-OMat, first guess at the structure, which DFT may not use (48 atoms): 16 s on 4 vCPUs (AMD EPYC).", "The learned potential PET-OMat, screening and relaxations of candidate slabs, 5 runs: from 12 s (at most 96 atoms) to 26 min (at most 200 atoms, 10 faces) on 16 vCPUs (AMD EPYC), summing to 41 min.", "r²SCAN+U relaxation in a fixed cell, 9 runs (spin-polarised): from 84 s (48 atoms, 24 k-points, 6 steps) to 30 min (240 atoms, 4 k-points, cell with vacuum, 6 steps) on 16 vCPUs (Intel Xeon), summing to 89 min.", "r²SCAN+U single point, 13 runs (spin-polarised): from 27 s (48 atoms, 24 k-points) to 9.1 min (144 atoms, 9 k-points, cell with vacuum) on 16 vCPUs, summing to 40 min.", "r²SCAN+U single point with band energies, 4 runs (spin-polarised): from 23 s (48 atoms, 18 k-points, bands at 1 k-point) to 42 min (240 atoms, 9 k-points, bands at 14 k-points, cell with vacuum) on 16 vCPUs (Intel Xeon), summing to 66 min.", "HSE06 single point (48 atoms, 18 k-points, spin-polarised): 90 s on 32 vCPUs (Intel Xeon).", "HSE06 single point, 3 runs (4 k-points, spin-polarised, cell with vacuum): from 91 min (96 atoms) to 9.5 h (144 atoms) on 32 vCPUs, summing to 20 h.", "r²SCAN+U relaxation in a fixed cell, with its SCF unconverged (96 atoms, 9 k-points, spin-polarised, cell with vacuum, 2 steps): 82 min on 16 vCPUs (Intel Xeon).", "r²SCAN+U relaxation in a fixed cell (96 atoms, 9 k-points, spin-polarised, cell with vacuum, 6 steps): 95 min on 32 vCPUs (Intel Xeon).", "HSE06 single point, with its SCF unconverged (144 atoms, 4 k-points, spin-polarised, cell with vacuum): 82 min on 32 vCPUs (Intel Xeon).", "Together these used 832 vCPU-hours.", "These runs were for 3 cuts of its faces together."]}}